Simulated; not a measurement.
{"step": "H in the O vacancy → the vacancy + H on a nearby anion, in a cell of charge +1", "site": "a vacancy of O", "place": "1.0 Å into the amorphous HfO₂ from interface 1, amorphous In₂O₃ under amorphous HfO₂", "stack": "amorphous HfO₂ on amorphous In₂O₃", "series": ["the reactions of one O vacancy (at O68, a vacancy of O) in a stack of amorphous HfO₂ on amorphous In₂O₃, by the reagent", "the step H in the O vacancy → the vacancy + H on a nearby anion, in a cell of charge +1, at the O vacancy of amorphous HfO₂ in a stack of amorphous HfO₂ on amorphous In₂O₃, by its depth at interface 1, amorphous In₂O₃ under amorphous HfO₂"], "model": "The clean cell has 250 atoms and is 11.0 × 11.0 Å in the plane. It repeats 14 Å of amorphous In₂O₃ and 12 Å of amorphous HfO₂, with no vacuum. The periodic stack has 14 Å of amorphous In₂O₃ and 12 Å of amorphous HfO₂, with two abrupt interfaces and no hydrogen. Both glasses were melted and quenched together, with walls to keep their cations from mixing, on the learned potential NEP89, and then annealed on the learned potential PET-MAD, while a restraint kept the layers from polarising along the normal. This one was chosen from 8 that r²SCAN relaxed, by their energies, gaps, built-in fields and odd coordinations. r²SCAN aged it by keeping whichever of 420 local disturbances lowered it without ordering the glass further, and relaxed its atoms and its period at a fixed area. It is one model of many possible local structures.", "method": "Plane-wave PAW DFT in our DFT code, with waves that fade out about a cutoff of 510 eV and end at 561, the one k-point (¼, ¼, ¼) and 0.01 eV of Gaussian smearing. A model of springs sketched routes for this step, with its possible partners and the sides from which they meet. A learned potential followed those, and proposed 4 routes. The meta-GGA r²SCAN took a single point at each one's top, and relaxed the ends of the lowest 2, with all atoms free in a fixed lattice. It ran a climbing-image nudged elastic band of five inner images on 1 of them. That path dipped under an end, so it was run again from the dip. The screened hybrid HSE06 then relaxed that route's ends and band again. The values in the double range-separated hybrid HISS are single points on HSE06's structures. A charge's periodic images are removed by this study's own solution of Komsa and Pasquarello's model for layered dielectrics. A band edge is the bulk's in the same functional, lined up by the potential in its layer. Every functional's start, top and end were solved with a search for lower electronic states. This is one step at one site of one model, and another mechanism can be lower. The energies have no vibrations, tunnelling or temperature.", "known_errors": "Against 10 measured activation energies of H₂'s reaction with dangling bonds and of the H's loss, with zero-point terms, HSE06 was 0.35 eV off on average (16% of their size). That missed our marks, but beat predicting no change between like cases. The others' mean misses were: HISS 0.36 eV (17%), r²SCAN 0.39 eV (18%). At the Si and Ge of a channel, its barriers counted from H₂ in the gas were on average 0.33 eV too low (21%), and its energies to free an H atom 0.48 eV too high (18%). Some of the measured barriers count from H₂ dissolved in the oxide, which could move that first error by 0.1 eV (6%) either way. Those are all in Si, SiGe, SiC or SiO₂, and no other material's, passivant's or step's energy was checked. In 162 cases drawn at random, a wider search from another seed found a top over 0.1 eV lower in r²SCAN for 11, by up to 1.05 eV (65% of its barrier). In 124 cases, VASP's r²SCAN barrier on the same structures differed by 0.01 eV on average (0.9%).", "conventions": "The reaction energy is the end's less the start's. Each is this route's own local minimum, with the reactants or the products side by side, and their lowest form can lie well under it. Atoms keep their numbers in the clean stack, but for added ones and the site's own H, which follow those, and z runs across the layers. Each near atom is given in one periodic image, so a bond may cross the cell's edge. An IAO charge is an atom's charge in our DFT code's intrinsic atomic orbitals. This thin cell's gap is wider than the bulk's, so it can hold a carrier on atoms that it would leave in a thick layer.", "bonds_in_HSE06": {"broken": ["In24–O202", "In24–H251", "Hf166–H251"], "formed": ["O202–H251"]}, "barrier_eV": {"HSE06": 1.59, "HISS": 1.8, "r²SCAN": 1.56}, "reverse_barrier_eV": {"HSE06": 1.71, "HISS": 1.89, "r²SCAN": 1.53}, "reaction_energy_eV": {"HSE06": -0.13, "HISS": -0.08, "r²SCAN": 0.03}, "agreement_of_the_functionals": {"spread_of_the_barrier": "0.24 eV, or 15% of HSE06's barrier", "all_give_the_reaction_energy_one_sign": false}, "paths": {"HSE06": {"distance_along_it_angstrom": [0.0, 0.68, 1.49, 2.15, 2.75, 3.9, 3.97], "uncorrected_energy_eV": [0.0, 0.33, 1.59, 0.56, 0.19, -0.12, -0.12], "lengths_angstrom": {"In24–O202": [2.09, 2.13, 2.3, 2.48, 2.45, 2.61, 2.62], "In24–H251": [2.01, 1.93, 1.93, 2.26, 2.6, 3.27, 3.29], "Hf166–H251": [2.26, 2.91, 3.56, 4.11, 4.6, 5.54, 5.57], "O202–H251": [2.63, 2.29, 1.4, 0.97, 0.96, 0.99, 0.99]}}, "r²SCAN": {"distance_along_it_angstrom": [0.0, 0.73, 1.5, 2.1, 2.7, 3.38, 3.99], "uncorrected_energy_eV": [0.0, 0.37, 1.56, 0.74, 0.36, 0.11, 0.04], "lengths_angstrom": {"In24–O202": [2.1, 2.14, 2.3, 2.45, 2.41, 2.46, 2.6], "In24–H251": [2.09, 1.97, 1.96, 2.27, 2.61, 2.99, 3.29], "Hf166–H251": [2.2, 2.87, 3.5, 4.02, 4.52, 5.09, 5.52], "O202–H251": [2.58, 2.24, 1.39, 0.98, 0.97, 0.97, 0.99]}}}, "hydrogen's_vibrations_in_r²SCAN": {"moving_atoms_with_all_others_held": ["H251"], "harmonic_modes_per_cm": {"start": [684, 866, 1130], "top": ["1453i", 729, 1167], "end": [815, 1085, 3096]}, "zero_point_energy_to_add_eV": {"barrier": {"H": -0.049, "D": -0.034}, "reverse_barrier": {"H": -0.192, "D": -0.136}, "reaction_energy": {"H": 0.143, "D": 0.102}}}, "rates": {"about": "Estimates as (kT/h) exp(−barrier/kT), with any zero-point term above, and with no entropy or tunnelling. They are for atoms that already lie as at that end, so the supply of a reactant isn't in them. A barrier under 0.15 eV has none, nor has a path with no top between its ends, or an end that is held or that lies over a dip. The isotope ratio is from the harmonic partition functions of the modes above. An error of 0.1 eV is a factor of 18 at 125 °C, and of 6 at 400 °C.", "forward at 125 °C": {"log10_per_second": {"HSE06": -6.6, "HISS": -9.2, "r²SCAN": -6.2}, "spread_in_decades": 3.0, "rate_over_that_with_D_for_every_moving_H": 1.6}, "forward at 400 °C": {"log10_per_second": {"HSE06": 1.6, "HISS": 0.0, "r²SCAN": 1.8}, "spread_in_decades": 1.8, "rate_over_that_with_D_for_every_moving_H": 1.5}, "reverse at 125 °C": {"log10_per_second": {"HSE06": -6.3, "HISS": -8.6, "r²SCAN": -4.0}, "spread_in_decades": 4.6, "rate_over_that_with_D_for_every_moving_H": 5.1}, "reverse at 400 °C": {"log10_per_second": {"HSE06": 1.8, "HISS": 0.4, "r²SCAN": 3.1}, "spread_in_decades": 2.7, "rate_over_that_with_D_for_every_moving_H": 2.6}}, "electrons_in_HSE06": {"gap of amorphous In₂O₃, eV": 2.04, "start": {"iao_charges": {"H251": -0.28, "Hf153": 1.51, "Hf166": 1.46, "In24": 1.13, "Hf145": 1.58, "O202": -0.84}}, "top": {"iao_charges": {"H251": 0.06, "Hf153": 1.48, "Hf166": 1.47, "In24": 0.9, "Hf145": 1.55, "O202": -0.83}, "localised orbitals over the valence edge of amorphous In₂O₃": [{"eV": 1.63, "spin": "both", "filling": 1.0, "largest_shares": {"H251": 0.27, "O202": 0.23, "In24": 0.11, "O107": 0.04}}]}, "end": {"iao_charges": {"H251": 0.37, "Hf153": 1.5, "Hf166": 1.46, "In24": 0.54, "Hf145": 1.56, "O202": -0.77}, "localised orbitals over the valence edge of amorphous In₂O₃": [{"eV": 1.61, "spin": "both", "filling": 1.0, "largest_shares": {"In24": 0.41, "O107": 0.09}}]}}, "ends_in_HSE06": {"start": [{"atom": "H251", "bonds_angstrom": {"In24": 2.007, "Hf166": 2.261}, "bond_angles_degrees": [116.1]}, {"atom": "Hf153", "bonds_angstrom": {"O177": 2.023, "O116": 2.06, "O106": 2.097, "O206": 2.104, "O60": 2.122, "O231": 2.131}}, {"atom": "Hf166", "bonds_angstrom": {"O177": 2.019, "O183": 2.059, "O174": 2.068, "O129": 2.072, "O204": 2.182, "H251": 2.261, "O98": 2.37, "O197": 2.806}}, {"atom": "In24", "bonds_angstrom": {"H251": 2.007, "O107": 2.062, "O202": 2.087, "O84": 2.142, "O61": 2.286}}, {"atom": "Hf145", "bonds_angstrom": {"O207": 1.911, "O191": 2.044, "O204": 2.063, "O224": 2.163, "O231": 2.177}}, {"atom": "O202", "bonds_angstrom": {"In5": 2.059, "In24": 2.087, "In18": 2.099}, "bond_angles_degrees": [98.7, 118.9, 119.2]}], "end": [{"atom": "H251", "bonds_angstrom": {"O202": 0.986}}, {"atom": "Hf153", "bonds_angstrom": {"O177": 2.021, "O116": 2.051, "O106": 2.09, "O206": 2.095, "O60": 2.121, "O231": 2.124}}, {"atom": "Hf166", "bonds_angstrom": {"O177": 2.012, "O174": 2.047, "O183": 2.052, "O129": 2.053, "O204": 2.165, "O98": 2.284}}, {"atom": "In24", "bonds_angstrom": {"O107": 2.18, "O61": 2.327, "O84": 2.429}, "bond_angles_degrees": [65.8, 79.5, 111.2]}, {"atom": "Hf145", "bonds_angstrom": {"O207": 1.922, "O191": 2.036, "O204": 2.056, "O224": 2.164, "O231": 2.195}}, {"atom": "O202", "bonds_angstrom": {"H251": 0.986, "In5": 2.091, "In18": 2.14}, "bond_angles_degrees": [104.6, 106.4, 127.5]}]}, "near_atoms_in_HSE06_angstrom": {"start": {"H251": [0.43, -0.71, 0.97], "O202": [0.15, 0.44, -1.37], "In24": [0.56, -1.54, -0.85], "O60": [2.63, 0.75, 0.11], "Hf153": [1.45, 1.61, 1.65], "Hf145": [-1.78, -0.07, 2.26], "O231": [-0.61, 1.76, 2.18], "O116": [0.72, 2.8, 0.15], "In18": [1.75, 1.79, -1.56], "O191": [-2.97, 0.29, 0.63], "In5": [-1.06, 0.09, -3.0], "O204": [-0.28, -1.01, 3.31], "O84": [2.45, -1.57, -1.86], "O61": [0.09, -1.71, -3.08], "O107": [-0.74, -3.14, -0.78], "Hf166": [1.68, -1.67, 2.6], "O174": [2.45, -2.5, 0.87], "O89": [-2.0, 2.91, -0.83], "O177": [2.49, 0.17, 2.63], "Hf142": [-1.11, 3.58, 0.82], "In13": [3.75, -0.96, -0.36], "O197": [-0.44, -3.38, 1.91], "O173": [-3.03, 0.41, -2.58], "In38": [-3.62, 1.63, -0.91], "O115": [2.81, 1.05, -3.3], "O239": [-0.12, 1.57, -4.21], "In12": [-0.89, -3.81, -2.79]}, "top, those over 0.1 Å from the start": {"H251": [0.0, 0.0, 0.0], "O202": [0.11, 0.52, -1.3], "In24": [0.53, -1.68, -0.77], "O107": [-0.75, -3.31, -0.79]}, "end, those over 0.1 Å from the start": {"H251": [-0.67, 1.63, -1.11], "O202": [-0.07, 0.96, -1.51], "In24": [0.33, -1.46, -0.59], "In18": [1.85, 1.91, -1.55], "In5": [-1.11, 0.13, -3.13], "O61": [0.05, -1.56, -2.9], "O107": [-0.78, -3.33, -0.78], "O174": [2.53, -2.56, 1.0], "O89": [-1.92, 2.79, -0.79], "In13": [3.6, -1.03, -0.25], "O197": [-0.51, -3.45, 1.98], "O239": [-0.08, 1.58, -4.31]}}, "run_times": ["r²SCAN relaxation in our DFT code (250 atoms): 114 s on 16 vCPUs (AMD EPYC).", "r²SCAN single point with a search for lower states in our DFT code, 4 runs (250 atoms): 163 to 836 s each on 32 vCPUs (AMD EPYC, Intel Xeon).", "sketches of the reaction's routes from a model of springs: 6 s on 2 vCPUs (AMD EPYC).", "searches for saddles and their ends with a learned potential, and not DFT (250 atoms): 54 s on one shared H100.", "r²SCAN single point in our DFT code, 4 runs (250 atoms): 87 to 97 s each on 16 vCPUs (AMD EPYC).", "r²SCAN relaxation of a reaction's end in our DFT code, 6 runs (250 atoms): 160 to 295 s each on 16 vCPUs (AMD EPYC).", "r²SCAN elastic band in our DFT code, 2 runs (250 atoms): 836 to 876 s each on 32 vCPUs (AMD EPYC).", "HSE06 relaxation in our DFT code (250 atoms): 29 s on one H200.", "HSE06 single point with a search for lower states in our DFT code, 4 runs (250 atoms): 55 to 59 s each on one H200.", "HSE06 relaxation of a reaction's end in our DFT code, 2 runs (250 atoms): 26 to 28 s each on one H200.", "HSE06 elastic band in our DFT code (250 atoms): 146 s on one H200.", "HISS single point with a search for lower states in our DFT code, 4 runs (250 atoms): 75 to 87 s each on one H200.", "r²SCAN displacements of hydrogen in our DFT code, 3 runs (250 atoms): 290 to 477 s each on 16 vCPUs (AMD EPYC, Intel Xeon)."]}